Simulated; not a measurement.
{"title": "Electromigration: the electrons' wind on Cu as it jumps into a vacancy of Cu2Al3", "method": "Plane-wave PAW DFT, at 570 eV with a Fermi–Dirac smearing of 0.1 eV and no spin–orbit coupling, in a cell of 135 sites at the cold lattice. r²SCAN relaxed this named jump's ends, from shaken starts, and its path, by a nudged elastic band of five images that also tried three routes to the side, and searched its start and top for lower electronic states. Other routes through the crystal weren't searched here. On a spline through that band, and with no further relaxation, 31 images gave self-consistent Hamiltonians on 4×4×4 k-points, which the program projected on s, p and d orbitals on 2×2×2. The highest energy is that of a parabola through the top three. The wind is from our own script, and not from that program. It sets each Hamiltonian into the infinite crystal, solves for the scattered waves at the Fermi level (broadened by 0.06 eV) to all orders, fills them as a current would with one relaxation time for all, and sums their work on the atom and its yielding neighbours. Between images it interpolates the Hamiltonians by a cubic, and takes more points of that wherever the force peaks. PBEsol, RPBE and LAK take the same path, scaled to each one's own volume of the crystal, and start from the same spin state. This is a jump in the bulk, whereas atoms in a thin line mostly move along its boundaries and faces. LAK's energies aren't given.", "our tests": "From cells of 64 sites to ones of 108 or 125, r²SCAN's K changed by 1 to 11% for the own atoms of Al, Cu and Mo, by 9 µΩ·cm (over half of a value near zero) for Rh's, and by 40% for Ni in NiAl. From about 100 sites to twice as many, it changed by 7% for that jump and by 4% for one of Al in CuAl2. Twice as many images changed it by 2% or less for Mn in Cu and Nb in Al3Nb, by 3 and 12 µΩ·cm (17% and nearly all, of values near zero) for Ir in IrAl and Rh in RhSi, and by 6 to 48% for Co in Cu, Rh, Ir, W and Co2Si, whose electronic state seems to switch on the way. A band of 11 images changed it by at most 5% in five crooked jumps, and twice the broadening raised Mo's by 11%. On unrelaxed jumps in PBEsol, a rough second route through the program's own linear response gave the force at the top within about 15% in Cu and Al and 35% in Mo. The single relaxation time is untested, and matters most where electrons and holes nearly cancel.", "lab check": "This method missed its lab check. Against 14 firmly measured effective charges times resistivities, nearly all in noble or simple metals, the main method had the wrong sign in 1 (sodium, whose cold cell distorted), and erred by a factor of 1.7 on average, with a wrong sign counted as tenfold. Against 14 less certain ones it had the wrong sign in 4, and the factor was 3.3. In transition metals its sign was wrong in 3 of 4. Most measurements include the direct force, and laboratories differ severalfold. We found none for Ru, Mo, Rh, Ir, W or a compound.", "host": {"formula": "Cu2Al3", "structure": "D513", "space group": "P-3m1 (164)", "a, b and c in r²SCAN, Å": [4.102, 4.102, 4.992]}, "jump": {"sites": "from the Cu site to another", "length, Å": 2.85, "in units of a, b and c": [0.33, 0.67, 0.32], "its path, in r²SCAN": "With its copies this jump leads only within layers. By itself it then carries matter only that way, so K along the jump needn't be that of the drift. The path bends 2.9 Å off the straight line. It passes through a well 1.2 eV deep, and so is really more than one hop."}, "result": {"about": "K is the current's work over the whole jump, divided by the jump's length, the charge e and the current density. It's negative where the atom is pushed along the electrons' flow, towards the anode, and K over the metal's resistivity is the wind's part of this jump's effective charge Z*. The field's direct force isn't in it. An element's measured Z* combines all the jumps that carry it through the crystal, and a solute's also has the flow of vacancies around it.", "the wind's coefficient K, in µΩ·cm, for a current along the jump": {"r²SCAN": -109, "PBEsol": -120, "RPBE": -118, "LAK": -103}, "K with the Fermi level 0.05 eV lower and higher, in r²SCAN": [-105, -115], "direction": "As calculated, with the current along the jump, the wind pushes it along the electrons' flow in each method, and their range is 15% of their mean. This record's doubts may reach the sign too.", "K for other currents, over the jump's length in their direction, in r²SCAN": {"along c": -110, "across c": -108}, "the size of its mean force at 10 MA/cm², in r²SCAN, eV/µm": 0.11, "the highest energy over the start, with no current, eV": {"r²SCAN": 2.37, "PBEsol": 2.13, "RPBE": 1.8}, "rates": {"about": "The common logarithm of (kT/h) exp(−E/kT), per second, for this jump once the vacancy is there, with the highest energy as E. The prefactor is assumed, so it may be a power of ten or two off. In our tests, larger cells changed such barriers by up to 7%, or by up to about 2.5 powers of ten at 105 °C.", "105 °C": {"r²SCAN": -18.7, "PBEsol": -15.5, "RPBE": -11.1}, "400 °C": {"r²SCAN": -4.6, "PBEsol": -2.8, "RPBE": -0.3}}}, "along the path, in r²SCAN": {"the atom's progress along the jump at each image, Å": [-0.01, 0.1, 0.19, 0.27, 0.32, 0.34, 0.32, 0.27, 0.21, 0.16, 0.12, 0.12, 0.15, 0.23, 0.34, 0.49, 0.67, 0.88, 1.12, 1.37, 1.62, 1.86, 2.09, 2.29, 2.46, 2.6, 2.7, 2.77, 2.81, 2.84, 2.86], "energy at each image, eV": [0.0, 0.31, 0.95, 1.53, 1.89, 2.03, 1.99, 1.75, 1.33, 0.95, 0.81, 0.96, 1.32, 1.73, 2.04, 2.19, 2.24, 2.22, 2.09, 1.9, 1.87, 2.1, 2.36, 2.27, 1.86, 1.48, 1.25, 1.04, 0.7, 0.25, 0.0], "K in each stretch between images, µΩ·cm (none where the atom advances under 0.08 Å, though the work there counts in the whole)": [-50, -88, null, null, null, null, null, null, null, null, null, null, null, -36, 0, 15, 5, -21, -45, -62, -82, -132, -211, -267, -298, -391, null, null, null, null], "its nearest atoms in r²SCAN, Å": {"at the start": ["1 Al at 2.45", "2 Al at 2.47", "1 Al at 2.49", "2 Al at 2.53", "2 Al at 2.55", "2 Cu at 2.83"], "at the top": ["1 Al at 2.40", "1 Al at 2.44", "1 Cu at 2.47", "1 Al at 2.50", "1 Cu at 2.51", "1 Al at 2.56"]}, "the whole defect's resistivity, µΩ·cm per at.%": {"by our script, with Ziman's formula, along the jump": {"at the start": 4.29, "at the middle image": 16.7}, "at the start, as a mean over directions": {"by that formula": 4.32, "by the program's own solver, in r²SCAN": 3.92}}}, "series": ["The electrons' wind on the host atoms in conductors for wiring"], "structures, in r²SCAN": {"crystal": {"primitive vectors, Å": [[4.1021, 0.0, 0.0], [-2.051, 3.5525, 0.0], [0.0, 0.0, 4.9923]], "atoms, Å": ["Al 0 0 0", "Al 0 2.3683 1.7487", "Al 2.051 1.1842 3.2436", "Cu 0 2.3683 4.1957", "Cu 2.051 1.1842 0.7966"], "supercell, in primitive vectors": [[0, 3, 0], [-3, -3, 0], [1, -1, 3]]}, "the jump's two sites, Å": [[0.0, 2.3683, 4.1957], [0.0, 4.7367, 5.7889]], "the atom and its nearest at the start, from its first site": ["Cu 0.001 -0.013 0.007", "Al 0.001 0.003 -2.44", "Al 1.946 1.245 0.867", "Al -1.944 1.246 0.87", "Al 0.001 -2.374 0.795", "Al 0.002 0.037 2.532", "Al 0 2.369 -0.838", "Al 2.047 -1.184 -0.954", "Al -2.047 -1.184 -0.954", "Cu -2.049 -1.167 1.584", "Cu 2.05 -1.166 1.584", "Cu 4.066 0.024 0.021", "Cu -4.065 0.024 0.021", "Cu -2.049 -3.55 -0.006", "Cu 2.051 -3.551 -0.006", "Cu 0.001 2.366 -3.346", "Cu 2.063 3.563 0.008", "Cu -2.064 3.562 0.007", "Cu -2.052 -1.186 -3.402", "Cu 2.053 -1.186 -3.402", "Al -0.003 2.37 3.927"], "the atom and its nearest at the top, from its first site": ["Cu -0.92 1.663 -1.177", "Al -1.875 1.186 0.977", "Al -0.052 -0.234 -2.448", "Cu 0.113 2.337 -3.323", "Al -1.973 3.552 -2.429", "Cu -2.09 3.523 0.04", "Al 1.625 1.44 -1.399", "Al -2.048 -1.015 -0.9", "Al -1.993 1.209 -4.104", "Al -4.076 2.358 -0.948", "Al 1.723 1.286 1.194", "Al 0.013 4.55 0.763", "Cu 2.12 3.527 -0.003", "Cu -4.145 0.026 0.053", "Cu -2.116 -1.199 -3.412", "Al -4.16 -0.013 -2.415", "Al 2.116 3.737 -2.481", "Cu -4.083 2.363 -3.408", "Al 1.994 -1.246 -0.942", "Cu -2.104 -1.226 1.607", "Al -0.056 -0.144 2.508"]}, "notes_on_the_results": {"doubts": ["Another atom moves 2.2 Å from its site on the way."]}, "run_times": ["r²SCAN relaxation of the perfect crystal (5 atoms): 18 s on 8 vCPUs (AMD EPYC).", "r²SCAN relaxations and nudged elastic band in the DFT code (134 atoms): 18,611 s on 16 vCPUs (Intel Xeon).", "r²SCAN single points along a jump, with their models in local orbitals, in the DFT code (134 atoms): 26,310 s on 32 vCPUs (AMD EPYC 9755).", "PBEsol stresses of the perfect crystal, for its volume, in the DFT code (5 atoms): 31 s on 8 vCPUs (AMD EPYC).", "PBEsol single points along a jump, with their models in local orbitals, in the DFT code (134 atoms): 10,201 s on 32 vCPUs (AMD EPYC).", "RPBE stresses of the perfect crystal, for its volume, in the DFT code (5 atoms): 31 s on 8 vCPUs (AMD EPYC).", "RPBE single points along a jump, with their models in local orbitals, in the DFT code (134 atoms): 10,473 s on 32 vCPUs (AMD EPYC).", "LAK stresses of the perfect crystal, for its volume, in the DFT code (5 atoms): 39 s on 8 vCPUs (AMD EPYC).", "LAK single points along a jump, with their models in local orbitals, in the DFT code (134 atoms): 14,307 s on 32 vCPUs (AMD EPYC).", "r²SCAN residual resistivity in the DFT code (134 atoms): 612 s on 16 vCPUs (Intel Xeon 6975P-C)."]}